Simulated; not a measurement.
{"formula": "Al2PuAmO6", "space_group": "I-42m", "property": "magnetic ground state among collinear orders", "method": {"name": "r²SCAN+U (U = 1 eV on Pu)", "program": "dft", "known_error": "Our tests don't give its error for the magnetic order of a compound of Np or Pu, and it can choose the wrong order, or give one to a crystal that really has none."}, "notes": ["The moments are spins alone, and a site's is that within a sphere whose radius is about 0.4 of its atom's shortest bond.", "A label such as O1 counts that element's sites, in the structure's order.", "The values with spin–orbit coupling rest on a further run, with no atom moved and the spins started along c. All the others leave it out. A small change in an actinide's spin doesn't show that the coupling matters little.", "The polarisation is averaged over about 0.1 eV.", "Nearly all the compounds of Am from which the hull is built are copies of like elements' compounds, so a missing competing phase is likelier than usual.", "A partly filled 5f shell has several states in r²SCAN, and a calculation can end in one that is up to 0.1 eV per atom above the lowest, with another gap and another ranking of the magnetic orders. In our tests against measurement, r²SCAN bound trivalent americium too weakly, by about 0.8 eV for each Am atom, and tetravalent by 0.4. So it can make americium divalent where it really isn't."], "caution": "Some of these results are doubtful; see the notes after them.", "values": {"magnetic_order": "ferromagnetic", "kind_of_order_is_decided_in_this_method": false, "net_moment_μB_per_formula_unit": 11.0, "magnetisation_T": 1.21, "site_moments_μB": {"Pu": 4.48, "Am": 5.59, "O1": -0.03}, "spin_polarisation_at_fermi_level_percent": 100, "whole_band_gap_of_the_insulating_spin_eV": 5.06, "with_spin_orbit": {"sizes_of_spin_moments_μB": {"Pu": 4.33, "Am": 5.41}, "net_spin_moment_μB_per_formula_unit": 10.7}, "without_it_on_the_same_k_points": {"sizes_of_spin_moments_μB": {"Pu": 4.48, "Am": 5.59}, "net_spin_moment_μB_per_formula_unit": 11.0}, "list_of_orders": [{"order": "parallel spins", "energy_meV_per_magnetic_atom": 0}, {"order": "Am opposed to Pu (spins opposed in all of the Am–Pu pairs at 3.71 Å, all at 3.74 Å, all at 3.81 Å, none of the Pu–Pu pairs at 5.27 Å, none of the Am–Am pairs at 5.27 Å and none of the Pu–Pu pairs at 5.32 Å)", "energy_meV_per_magnetic_atom": 2.3}, {"order": "spins opposed in none of the Am–Pu pairs at 3.71 Å, none at 3.74 Å, half at 3.81 Å, none of the Pu–Pu pairs at 5.27 Å, none of the Am–Am pairs at 5.27 Å and half of the Pu–Pu pairs at 5.32 Å", "energy_meV_per_magnetic_atom": 7.2}]}, "structure": {"cell": {"a": 5.269, "c": 7.61}, "sites": [["Al", "4d", 0, 0.5, 0.25], ["Pu", "2a", 0, 0, 0], ["Am", "2b", 0, 0, 0.5], ["O", "4c", 0, 0.5, 0], ["O", "8i", 0.2107, 0.2107, 0.2499]], "relaxed_in": "r²SCAN+U (U = 1 eV on Pu)", "starting_structure": "a guess, made by putting other elements into another crystal's structure, with its cell estimated from like compounds, by learned potentials and a fit to DFT's volumes"}, "ground_state": {"method": "r²SCAN+U", "program": "dft", "energy_above_hull_meV_per_atom": 8}, "notes_on_the_results": {"notes": ["By their coarse meshes of k-points, the list's energies can be several meV off.", "The crystal's relaxation began in space group Cm with 10 atoms in the primitive cell, and ended within 0.03 Å of the higher symmetry of space group I-42m.", "The moments on plutonium and americium are the spins alone, without the orbital moment, which opposes the spin and is usually as large or larger. The real moments on plutonium and americium, and their order, may be quite different, or they may vanish. With five 5f electrons plutonium's real moment is about 1 μB at most, and with six it is zero, so a larger spin here doesn't mean a larger real moment.", "The magnetic order is undecided, since the lowest states are too close to rank with confidence. One of them has a net moment of 1.1 μB per formula unit, and the values are for another. The pairs that O bridges at over 140° are Am–O–Am at 5.27 Å (180°) and 5.33 Å (171°); and Pu–O–Pu at 5.27 Å (180°) and 5.33 Å (171°).", "This is the lowest state found from 11 collinear starts. The list's distances and energies, per Pu or Am atom, are from rougher runs with fewer k-points, on the structure to which parallel spins first relaxed. With the two compared states relaxed and with the full k-points, the best other state lies 1.0 meV per Pu or Am atom higher. The list leaves out further states, from +11.9 up.", "Parallel spins gain 9.3 meV per Pu or Am atom by a distortion that changes the crystal's symmetry, to which an opposed order led, and the comparison allows for that. Much of that gain may come from another filling of the f orbitals, and not from the atoms' moves.", "A distortion to a lower symmetry shifts atoms by up to 0.07 Å, which is averaged out in the structure that is given. Before that averaging, Am has 12 O at 2.43 to 2.94 Å; Pu has 12 O at 2.44 to 2.92 Å.", "The electrons with a U may settle in several states, and this is the lowest that a search found in this cell.", "It is a half-metal, with its gap in the minority spin. r²SCAN puts the filled 5f levels of americium too high and the empty ones too low, which can close a gap, and then makes its magnetic order and spin polarisation unreliable. Such salts are usually insulators, so the real crystal may well have a gap."]}}